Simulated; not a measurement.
{"formula": "Ba(BF4)2", "space_group": "C2/m", "property": "Seebeck coefficient against doping and temperature", "of": {"carriers": "holes"}, "method": {"name": "Boltzmann equation at a constant relaxation time, on HSE06's bands with spin–orbit coupling, as our own script fitted them to its levels and r²SCAN's", "program": "The DFT code and BoltzTraP2 26.3.1"}, "notes": ["BoltzTraP2 interpolated the bands from 149 k-points that symmetry leaves distinct, and misses further points near the edges by about 1 meV.", "Each mass is that of one parabolic band with as many holes and the same conductivity or Seebeck coefficient.", "The values without an axis are for grains of all orientations side by side. In so low a symmetry the axes are the conductivity's principal ones, which are found anew at each doping and temperature.", "While one sign of carrier conducts, the coefficient depends on how the relaxation time changes with energy, and not on its length. The second set of values has scattering in proportion to the density of states, which in doped crystals missed measurements by more, nearly always falling short, and sometimes had the wrong sign.", "Doping only moves the Fermi level in the static crystal's bands, which is crude at 10²¹ per cm³. Phonon drag and polarons are left out, and whether the crystal can be so doped or so heated isn't calculated.", "The remaining notes are on the crystal's structure and ground state.", "The gap of a halide in r²SCAN is typically 25 to 35% too narrow, by our tests."], "caution": "Some of these results are doubtful; see the notes after them.", "structure": {"cell": {"a": 12.531, "b": 5.024, "c": 4.746, "beta": 111.95}, "sites": [["Ba", "2a", 0, 0, 0], ["B", "4i", 0.3481, 0, 0.2873], ["F", "4i", 0.2293, 0, 0.1421], ["F", "4i", 0.4004, 0, 0.0686], ["F", "8j", 0.1153, 0.2711, 0.5345]], "relaxed_in": "r²SCAN", "starting_structure": "a measured one from the Crystallography Open Database"}, "values": {"net_doping_per_cm3": [1e+18, 1e+19, 1e+20, 1e+21], "seebeck_coefficient_microvolt_per_K": {"300 K": [798, 600, 401, 204], "600 K": [880, 682, 483, 287], "900 K": [934, 736, 538, 342]}, "seebeck_coefficient_with_scattering_by_density_of_states_microvolt_per_K": {"300 K": [762, 564, 366, 171], "600 K": [846, 648, 449, 254], "900 K": [909, 711, 513, 317]}, "seebeck_coefficient_by_axis_microvolt_per_K": {"best conducting": {"300 K": [793, 595, 396, 197], "600 K": [873, 675, 477, 281], "900 K": [936, 738, 540, 344]}, "second": {"300 K": [799, 601, 402, 206], "600 K": [872, 674, 476, 279], "900 K": [914, 716, 517, 320]}, "third": {"300 K": [838, 640, 443, 253], "600 K": [939, 741, 543, 346], "900 K": [974, 777, 578, 380]}}, "conductivity_over_relaxation_time_1e18_per_ohm_m_s": {"300 K": [0.0017, 0.017, 0.17, 1.6], "600 K": [0.001, 0.01, 0.1, 0.99], "900 K": [0.00081, 0.0081, 0.081, 0.79]}, "conductivity_over_relaxation_time_by_axis_1e18_per_ohm_m_s": {"best conducting": {"300 K": [0.0032, 0.032, 0.32, 2.9], "600 K": [0.0018, 0.018, 0.18, 1.7], "900 K": [0.0014, 0.014, 0.14, 1.4]}, "second": {"300 K": [0.0017, 0.017, 0.16, 1.5], "600 K": [0.00099, 0.0099, 0.099, 0.95], "900 K": [0.00072, 0.0072, 0.072, 0.7]}, "third": {"300 K": [0.00034, 0.0034, 0.034, 0.32], "600 K": [0.00032, 0.0032, 0.032, 0.32], "900 K": [0.00032, 0.0032, 0.032, 0.32]}}, "fermi_level_below_the_valence_band_top_eV": {"300 K": [-0.19, -0.13, -0.07, -0.01], "600 K": [-0.44, -0.32, -0.2, -0.08], "900 K": [-0.7, -0.52, -0.34, -0.16]}, "conductivity_mass_in_electron_masses": {"300 K": [16, 16, 16, 18], "600 K": [27, 27, 27, 28], "900 K": [35, 35, 35, 35]}, "seebeck_mass_in_electron_masses": {"300 K": [11, 11, 11, 9.9], "600 K": [10, 10, 10, 9.9], "900 K": [10, 10, 10, 10]}, "highest_power_factor_over_relaxation_time_1e10_W_per_m_K2_s": {"300 K": 6.6, "600 K": 8.2, "900 K": 9.3}, "doping_at_that_power_factor_per_cm3": {"300 K": 1e+21, "600 K": 1e+21, "900 K": 1e+21}, "seebeck_coefficient_at_that_power_factor_microvolt_per_K": {"300 K": 204, "600 K": 287, "900 K": 342}, "gap_of_these_bands_eV": 10.63}, "ground_state": {"method": "r²SCAN", "program": "dft", "energy_above_hull_meV_per_atom": 0, "magnetic_order": "none"}, "notes_on_the_results": {"notes": ["The holes are so heavy that they may hop rather than move in bands, which the calculation assumes.", "The bands are r²SCAN's, corrected by a fit to HSE06's own levels at 61 k-points. Near the edges the fit misses a point that is left out of it by about 2 meV, on average.", "The bands have a gap of 10.63 eV, against a gap of 9.17 eV in r²SCAN with spin–orbit coupling.", "Within 0.3 eV of their top, the valence bands have maxima at the zone-boundary point k = (0, 0, 0.5) (one valley), at the zone-boundary point k = (1, 0, 0) (one valley, 0.11 eV lower), at the zone-boundary point k = (0, 0, 0.5) (one valley, 0.13 eV lower), at the zone-boundary point k = (1, 0, 0) (one valley, 0.14 eV lower) and further off at other points. Here k is in the reciprocal axes of the conventional cell. Valleys with a barrier of under 15 meV between them count as one.", "The highest power factor is sought among the dopings of 10¹⁷ to 10²¹ per cm³ that give the coefficient the carriers' own sign, and leave the Fermi level within 0.5 eV of the gap. At 300, 600 and 900 K it is still rising at one of those limits."], "on_the_method": {"known_error": "In our only tests with gaps over 1 eV in r²SCAN, on three oxides and TiCoSb, whose gaps reach 2.2 eV, it fell short of all 14 measured coefficients, typically by a third."}}, "run_times": {"this_property": ["r²SCAN+SOC single point with band energies, 4 runs (11 atoms, 64 k-points): from 8 s (bands at 13 k-points) to 18 s (bands at 93 k-points) on 16 vCPUs (AMD EPYC), summing to 57 s.", "Gaussian-process model of a hybrid's correction to the bands, 3 runs: 1 to 2 s each on 4 vCPUs (Intel Xeon), summing to 5 s.", "HSE06+SOC single point with band energies, 2 runs (11 atoms, 32 k-points, light settings): 54 s (bands at 28 k-points) and 61 s (bands at 20 k-points) on 16 vCPUs (AMD EPYC).", "BoltzTraP2, band interpolation and Boltzmann transport (11 atoms, 12 bands, 149 irreducible k-points): 9 s on 4 vCPUs (Intel Xeon).", "BoltzTraP2, band interpolation and search for valleys (11 atoms, 12 bands, 149 irreducible k-points): 4 s on 4 vCPUs (Intel Xeon).", "Together these used 47 vCPU-minutes."]}}